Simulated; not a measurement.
{"formula": "BaGa2TiO6", "space_group": "C2/c", "property": "spin–orbit splittings at the band edges", "method": {"name": "r²SCAN with spin–orbit coupling", "program": "dft", "known_error": "In our tests on 11 semiconductors with no atom heavier than tellurium, r²SCAN's split-off energies were typically 5% under the measured ones (in Carrier and Wei, arXiv:cond-mat/0403409), while its gaps are usually too narrow, and its spin splittings have had only one test against measurement (Sakano et al., arXiv:1205.3005)."}, "notes": ["The bands, and so the gap, were made self-consistent with spin–orbit coupling, with no atom moved.", "The crystal has an inversion, which with time reversal keeps every level twofold, so no band's spins are split.", "Coordinates of k are in the reciprocal axes of the conventional cell.", "The remaining notes are on the crystal's structure and ground state.", "In a wide-gap oxide of Ti, V, Nb, Ta, Mo or W, the gap in r²SCAN is typically 0 to 15% below the measured edge of absorption, by our tests."], "values": {"r²SCAN_gap_without_the_coupling_eV": 3.63, "r²SCAN_gap_with_the_coupling_eV": 3.63, "valence_top_at": "zone-boundary point k = (1, 0, 0)", "conduction_bottom_at": "Γ", "valence_spin_splitting_meV": 0, "valence_spin_splitting_coefficient_α_eV_Å": 0, "conduction_spin_splitting_meV": 0, "conduction_spin_splitting_coefficient_α_eV_Å": 0}, "structure": {"cell": {"a": 11.454, "b": 9.607, "c": 6.612, "beta": 120.86}, "sites": [["Ba", "4e", 0, 0.1937, 0.25], ["Ga", "8f", 0.2049, 0.4463, 0.1604], ["Ti", "4e", 0, 0.8104, 0.25], ["O", "8f", 0.106, 0.2878, 0.0109], ["O", "8f", 0.1075, 0.0823, 0.6868], ["O", "8f", 0.1755, 0.4382, 0.4147]], "relaxed_in": "r²SCAN", "starting_structure": "a calculated one from the Alexandria database"}, "ground_state": {"method": "r²SCAN", "program": "dft", "energy_above_hull_meV_per_atom": 132, "magnetic_order": "none"}, "notes_on_the_results": {"notes": ["Without the coupling, neither edge is a threefold level that lies clear of the other bands, so no split-off energy is given."]}, "run_times": {"this_property": ["r²SCAN+SOC single point with band energies (20 atoms, 32 k-points, with a search for the band edges over many further k-points): 18 s on 16 vCPUs (AMD EPYC)."]}}